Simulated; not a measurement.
{"formula": "Gd(SO4)(OH)", "space_group": "P2_1/c", "property": "orbital make-up of the electronic states", "method": {"name": "r²SCAN, with Löwdin's projections of the states", "program": "our DFT code", "known_error": "In our tests on 61 crystals, our DFT code and VASP agreed within 0.05 eV on a centre and 1 point on a share nine times in ten, but another choice of orbitals often changes a share by 10 to 60% of itself, and typically moves a centre by 0.1 eV, or by 0.3 for an early metal's d and 0.7 for a metal's p."}, "notes": ["Our DFT code projects the states on free atoms' orbitals, made orthogonal by Löwdin's method, and our own script averages over energy, so counts and shares are approximate.", "A shell's centre is the mean energy of the middle 80% of its filled states, over all its element's atoms, and its marks are the means around their 10% and 90% points. Its count includes its share of the bonds, so a formally empty shell has one too.", "What a shell has below the lowest energy that is counted, as in the 2s bands of N, O and F, is left out, so its count can be short.", "r²SCAN puts Gd's filled 4f states about 3 eV too high, and its empty ones too low.", "Energies are from the valence-band top, and states are counted down to −12 eV. A shell may have gaps between its marks, so its centre is a mean and needn't be a level. Weight in a distant band can pull a mark far out, and the centre too.", "The shares of the highest filled and the lowest empty state are means over any states that are degenerate with them. Those within 0.3 eV can differ, since a flatter band nearby can outweigh that state.", "The rest of the states lies in shells that aren't named, such as most elements' outer s, or in no orbital, as between the atoms. Most metals' empty p shells aren't projected on, so their neighbours' counts and shares take in part of that weight.", "The d shell of Gd is wide enough to take in part of the neighbours' states, so its weight in the filled states can be too high.", "These states are calculated without spin–orbit coupling, which would split Gd 4f.", "The remaining notes are on the crystal's structure and ground state.", "The gap in r²SCAN is typically 20 to 30% too narrow, by our tests.", "r²SCAN can choose the wrong magnetic order, or give one to a crystal that really has none."], "caution": "The crystal's structure or ground state is in some doubt; see the notes after the results.", "values": {"filled_shells": {"Gd 5d": {"electrons_per_atom": 1.1, "centre_eV": -3.4, "lower_mark_eV": -7.3, "upper_mark_eV": -0.8}, "Gd 4f": {"electrons_per_atom": 7.0, "centre_eV": -2.42, "lower_mark_eV": -2.7, "upper_mark_eV": -2.0}, "H 1s": {"electrons_per_atom": 0.3, "centre_eV": -4.75, "lower_mark_eV": -5.7, "upper_mark_eV": -3.2}, "S 3p": {"electrons_per_atom": 1.2, "centre_eV": -6.12, "lower_mark_eV": -6.7, "upper_mark_eV": -3.8}, "O 2p": {"electrons_per_atom": 4.9, "centre_eV": -2.62, "lower_mark_eV": -6.5, "upper_mark_eV": -0.4}}, "shares_within_0.3_eV_of_the_valence_band_top_percent": {"O 2p": 96, "Gd 4f": 1, "Gd 5d": 1, "the rest": 1}, "shares_within_0.3_eV_of_the_conduction_band_bottom_percent": {"Gd 4f": 98, "Gd 5d": 1, "O 2p": 1, "the rest": 1}, "shares_of_the_highest_filled_state_percent": {"O 2p": 97, "Gd 5d": 1, "the rest": 2}, "shares_of_the_lowest_empty_state_percent": {"Gd 4f": 98, "Gd 5d": 1, "the rest": 1}}, "structure": {"cell": {"a": 4.413, "b": 12.254, "c": 6.953, "beta": 111.02}, "sites": [["Gd", "4e", 0.1639, 0.0618, 0.3014], ["H", "4e", 0.2128, 0.6541, -0.0206], ["S", "4e", 0.4119, 0.1475, 0.8917], ["O", "4e", 0.1982, 0.0687, 0.9511], ["O", "4e", 0.2353, 0.2503, 0.8268], ["O", "4e", 0.235, 0.5826, 0.0432], ["O", "4e", 0.2917, 0.6661, 0.431], ["O", "4e", 0.4808, 0.0991, 0.7176]], "relaxed_in": "r²SCAN", "starting_structure": "a measured one from the Crystallography Open Database"}, "ground_state": {"method": "r²SCAN", "program": "our DFT code", "energy_above_hull_meV_per_atom": 0, "magnetic_order": "antiferromagnetic", "kind_of_order_is_decided_in_this_method": false}, "notes_on_the_results": {"notes": ["The remaining notes are on the crystal's structure and ground state.", "The magnetic order is undecided, since the lowest states are too close to rank with confidence."]}, "run_times": {"this_property": ["Our DFT code, r²SCAN single point with density of states (32 atoms, 72 k-points, 585-point k-mesh for the density of states, spin-polarised): 6.0 min on 16 vCPUs (AMD EPYC)."]}}